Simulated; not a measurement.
{"formula": "SrCaGe4", "space_group": "F-43m", "property": "relaxed structure and formation energy", "method": {"name": "r²SCAN", "program": "dft", "known_error": "On alloys and other crystals with few anions or none in our tests, it missed measured formation enthalpies by 0.05 eV per atom and volumes by 1.5% on average. Its competing phases and elements may have used any of our builds. Put on one zero, their energies agreed within 0.13 meV per atom in nine of ten, but about one magnetic run in fifty ended in another state."}, "notes": ["A learned potential took the relaxation's first steps, and DFT finished it. No distortion of lower symmetry was looked for, except any that an order of spins or orbitals brings, so the crystal may be unstable against one.", "The hull is built from a list of measured and predicted phases of these elements, in the same method. Most of those were relaxed by a learned potential and then loosely by DFT, which in a few left the potential's cell as it was.", "The formation energy is relative to fcc Sr (ferromagnetic in r²SCAN, unlike the real metal; the moments lower that metal by about 8 meV per Sr atom), fcc Ca and diamond Ge.", "Our list of phases has no other structure of this formula, so none was compared."], "caution": "Some of these results are doubtful; see the notes after them.", "structure": {"cell": {"a": 8.231}, "sites": [["Sr", "4a", 0, 0, 0], ["Ca", "4c", 0.25, 0.25, 0.25], ["Ge", "16e", 0.6142, 0.6142, 0.6142]], "relaxed_in": "r²SCAN", "before_relaxation": {"source": "a calculated one from the Alexandria database", "space_group": "F-43m", "cell": {"a": 8.191}, "sites": [["Sr", "4a", 0, 0, 0], ["Ca", "4c", 0.25, 0.25, 0.25], ["Ge", "16e", 0.6232, 0.6232, 0.6232]]}}, "values": {"formation_energy_eV_per_atom": -0.369, "energy_above_hull_meV_per_atom": 197, "cohesive_energy_eV_per_atom": 3.6, "band_gap_eV": 0.12, "gap_is_direct": false, "least_direct_gap_eV": 0.18, "density_g_per_cm3": 4.98, "volume_Å3_per_atom": 23.24, "magnetic_order": "none", "dimensions_of_bonding": 3, "is_polar": false, "nearest_neighbours_Å": {"Ge–Ge": 2.66, "Ca–Ge": 3.39, "Sr–Ge": 3.44}, "neighbours": {"Sr": "12 Ge at 3.44 Å and 4 Ca at 3.56 Å", "Ca": "12 Ge at 3.39 Å and 4 Sr at 3.56 Å", "Ge": "3 Ge at 2.66 Å, 3 Ca at 3.39 Å and 3 Sr at 3.44 Å [3 more Ge at 3.16 Å]"}, "lowest_mixture_of_other_formulas": [{"formula": "CaGe2", "space_group": "R-3m", "share_of_atoms": 0.5, "formation_energy_eV_per_atom": -0.56, "structure_is_from": "the Materials Project"}, {"formula": "SrGe2", "space_group": "P-3m1", "share_of_atoms": 0.5, "formation_energy_eV_per_atom": -0.572, "structure_is_from": "the Materials Project"}], "energy_above_that_mixture_meV_per_atom": 197}, "notes_on_the_results": {"notes": ["With a gap as narrow as this crystal's, r²SCAN can put the wrong valley lowest, as it does in Ge.", "No moments survive from a start with parallel spins.", "The band gap is indirect, from L to X. The least direct gap lies at L.", "In r²SCAN, a gap as narrow as this crystal's is often half the real one, or less."]}, "run_times": {"relaxation_and_ground_state": ["The learned potential PET-MAD, first guess at the structure, which DFT may not use (6 atoms): 13 s on 4 vCPUs (Intel Xeon).", "r²SCAN single point, 2 runs (6 atoms): 8 s (7×7×7 k-mesh) and 9 s (4×4×4 k-mesh, spin-polarised) on 4 vCPUs (Intel Xeon).", "r²SCAN relaxation, 2 runs (6 atoms, 5 steps): 9 s (5×5×5 k-mesh) and 15 s (7×7×7 k-mesh) on 4 vCPUs (Intel Xeon).", "r²SCAN single point with band energies, 5 runs (6 atoms): from 7 s (7×7×7 k-mesh, bands at 3 k-points) to 13 s (7×7×7 k-mesh, bands at 49 k-points) on 4 vCPUs (Intel Xeon), summing to 49 s.", "Together these used 6.9 vCPU-minutes."]}}